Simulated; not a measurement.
{"formula": "C5H8BrIN2OS", "space_group": "P-1", "property": "band gap under pressure", "method": {"name": "r²SCAN+rVV10, from cells of slightly less and more volume with the shape and atoms relaxed, at 0 K", "program": "dft", "known_error": "In our tests of r²SCAN on nine mostly stiff crystals without moments, the gap's dE/d ln V was on average 1.0 eV from the measured one and its dE/dP 7 meV per GPa, though a soft crystal's error per GPa can be many times that."}, "notes": ["Its molecules, chains or layers are only weakly bound to one another, so the modulus, and any slope per GPa, is rough.", "The slopes leave out spin–orbit coupling, which can change them.", "The remaining notes are on the crystal's structure and ground state.", "In a crystal of molecules, the gap in r²SCAN+rVV10 was typically 35 to 45% narrower than by G₀W₀ in our tests."], "caution": "Some of these results are doubtful; see the notes after them.", "values": {"gap_slope_with_pressure_meV_per_GPa": -46.1, "gap_slope_with_log_volume_eV": 0.52, "least_direct_gap_slope_with_log_volume_eV": 0.52, "hydrostatic_bulk_modulus_GPa": 11.4}, "structure": {"cell": {"a": 7.684, "b": 8.584, "c": 9.356, "alpha": 61.73, "beta": 89.25, "gamma": 66.43}, "sites": [["C", "2i", 0.0584, 0.4547, 0.3038], ["C", "2i", 0.0754, 0.2108, 0.9614], ["C", "2i", 0.1028, 0.62, 0.1774], ["C", "2i", 0.2675, 0.5478, 0.0981], ["C", "2i", 0.357, 0.6846, 0.2199], ["H", "2i", 0.0094, 0.395, 0.2412], ["H", "2i", 0.0587, 0.4856, 0.6422], ["H", "2i", 0.0377, 0.0982, 0.0535], ["H", "2i", 0.1287, 0.2697, 0.022], ["H", "2i", 0.1129, 0.7678, 0.3136], ["H", "2i", 0.1897, 0.1452, 0.9086], ["H", "2i", 0.186, 0.3358, 0.4026], ["H", "2i", 0.468, 0.4249, 0.9208], ["O", "2i", 0.2731, 0.467, 0.0196], ["N", "2i", 0.1879, 0.6934, 0.257], ["N", "2i", 0.4076, 0.5965, 0.1268], ["S", "2i", 0.5009, 0.767, 0.2676], ["I", "2i", 0.3454, 0.8706, 0.474], ["Br", "2i", 0.2234, 0.9694, 0.7108]], "relaxed_in": "r²SCAN+rVV10", "starting_structure": "a measured one from the Crystallography Open Database"}, "ground_state": {"method": "r²SCAN+rVV10", "program": "dft", "energy_above_hull_meV_per_atom": 192, "band_gap_eV": 2.69, "band_gap_with_spin_orbit_eV": 2.6, "magnetic_order": "none"}, "notes_on_the_results": {"notes": ["With 2% less and more volume (steps of 0.02 in ln V), and the shape and atoms relaxed, the pressure changes by +0.24 and −0.21 GPa, which is a bulk modulus of 11.4 GPa. Each 1% of volume changes a by 0.45%, b by 0.38% and c by 0.05%, and the angles too.", "The r²SCAN+rVV10 gap changes by −11 meV when squeezed and by +10 meV when stretched, so dE/d ln V is 0.52 eV and dE/dP is −46.1 meV per GPa.", "The gap stays direct, so the least direct gap has nearly the same slope.", "A slope of under 1 eV in the volume is within the method's error, so even its sign is unsure."]}, "run_times": {"this_property": ["r²SCAN+rVV10 relaxation in a fixed cell, 11 runs (38 atoms, 80 k-points): from 24 s (2 steps) to 99 s (7 steps) on 16 vCPUs, summing to 10 min.", "r²SCAN+rVV10 single point with band energies, 3 runs (38 atoms, 3×3×3 k-mesh, bands at 52 k-points): 9 to 14 s each on 16 vCPUs (AMD EPYC), summing to 37 s.", "Together these used 2.9 vCPU-hours."]}}